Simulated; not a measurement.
{"title": "The residual resistivity of Rh (fcc) with N between the sites, 12.0 for each 100 of all its sites", "composition, at.%": {"Rh": 89.3, "N": 10.7}, "the perfect crystal": "Rh (fcc), Fm-3m (225)", "series": ["The residual resistivity of Rh (fcc) with N between the sites", "The residual resistivity of Rh (fcc) with defects, about 12 for each 100 of all the crystal's sites", "The residual resistivity of conductors with N between the sites, about 12 for each 100 of all the crystal's sites"], "method": "The Kubo–Greenwood formula, summed by our own script on the levels and velocities of plane-wave PAW DFT in VASP 6.6.1, in r²SCAN, PBEsol and LDA, all on structures that PBEsol relaxed at 520 eV on 2×2×2 k-points. Each method has one self-consistent run on each cell, on 8 other inequivalent k-points, at 400 eV, with a Gaussian smearing of 0.1 eV and the PBE PAW datasets N and Rh. The runs have no spin, and no moments were tried. A periodic cell conducts perfectly by itself, so each one's conductivity, as a mean over directions, was summed with an added scattering rate η of 0.1 to 0.5 eV (a Lorentzian's half width), and fitted to 1/(ρ + aη) + cη. The result is the cells' mean ρ, and the extrapolation is our own. The atoms are at rest, so it leaves out phonons, as well as grain boundaries, surfaces, spin–orbit coupling and localisation beyond the cell.", "structures found by": "Three supercells of different shapes each had 208 Rh sites. In each, 25 N atoms were put at random, but at least 2.45 Å apart, on images of one place. That place is the lowest that the learned potential PET-MAD found for a lone one, by relaxing it from 3 holes and points between neighbours. Each cell was shaken and relaxed on PET-MAD, and PBEsol then relaxed its atoms and its cell. The disorder is frozen in, and wasn't annealed. We didn't calculate whether the crystal would hold so much, or would hold it in this form, so a real film may instead have other defects, clusters or a second phase.", "our tests": "We compared about 680 of our results with about 3 defects for each 100 sites, in PBEsol, with the dilute limit by another method and program, which they needn't match exactly. In hosts with ample carriers, about 530 defects with no spin gave a median of 0.99 times that limit, with four fifths between 0.78 and 1.22 times, and all between 0.3 and 2.5. Another 70 weak scatterers, whose limit is under 5 µΩ·cm, gave 0.8 to 2.3 times, and 34 that were run with spin 0.2 to 1.9. In semimetals and other hosts with few carriers, 46 gave 0.1 to 3.3 times. That leaves out the cases that we call unresolved and ten whose guests lay in another place, and no larger amount was compared. The functionals share these errors, so their spread is no bound on them.", "lab check": "This method narrowly passed its lab check on crystals. r²SCAN (or PBEsol, for three with moments) was off by a factor of 1.32 on average, where our limit for passing is 1.35, against the measured residual resistivities of 21 crystals with 2 to 26% of vacancies or solutes. It gave 0.6 to 1.3 times the measured value, but 3.5 times for one nitride whose perfect crystal is unstable. It put in the right order all ten pairs that differ only in amount, and whose measured values differ by over 20%. None had interstitials or exchanged atoms, and none was of NiAl, TiN, Ru, Mo, Rh or Ir.", "results": {"r²SCAN": {"the residual resistivity, in µΩ·cm": 25.8, "the same from each cell alone, µΩ·cm": [26.0, 25.9, 25.5], "the same from η of 0.2 to 0.6 eV, µΩ·cm": 26.2, "the same for the perfect crystal, which should give zero, µΩ·cm": 0.3, "states at the Fermi level, per eV and atom": 1.4, "the perfect crystal's states there": 1.1}, "PBEsol": {"the residual resistivity, in µΩ·cm": 25.8, "the same from each cell alone, µΩ·cm": [26.1, 25.9, 25.4], "the same from η of 0.2 to 0.6 eV, µΩ·cm": 26.2, "the same for the perfect crystal, which should give zero, µΩ·cm": 0.3, "states at the Fermi level, per eV and atom": 1.5, "the perfect crystal's states there": 1.2}, "LDA": {"the residual resistivity, in µΩ·cm": 25.7, "the same from each cell alone, µΩ·cm": [26.1, 25.8, 25.3], "the same from η of 0.2 to 0.6 eV, µΩ·cm": 26.2, "the same for the perfect crystal, which should give zero, µΩ·cm": 0.3, "states at the Fermi level, per eV and atom": 1.5, "the perfect crystal's states there": 1.2}}, "the methods' range, as % of their mean": 0, "the resistivity over the number of defects for each 100 of all the sites, µΩ·cm": {"r²SCAN": 2.1, "PBEsol": 2.1, "LDA": 2.1}, "the relaxed cells, in PBEsol": {"density, g/cm³": 12.0, "the perfect crystal's density, g/cm³": 12.7, "swelling over the perfect crystal with as many sites, % by volume (unsure by 0.5 points or more)": 7.4, "a guest's mean number of host atoms within 1.25 times its distance from the second nearest": {"Rh": 5.9}, "the largest principal strain of any cell against the perfect crystal, at equal volumes, % (unsure by up to 2 points)": 0.4, "rms move of the atoms from their sites, Å": 0.11, "shortest and typical distance from an atom of the first element to the nearest of the second, Å": {"N–N": [2.71, 2.95], "N–Rh": [1.87, 1.96], "Rh–Rh": [2.53, 2.62]}}, "the first cell": {"vectors, Å": [[3.871, -9.635, 9.689], [3.862, -7.696, -11.611], [13.56, 5.788, 0.003]], "atoms, Å": [["N", 13.52, -7.68, -0.01], ["N", 15.53, 0.02, -5.44], ["N", 13.43, 3.92, -0.04], ["N", 15.33, -5.82, 3.67], ["N", 13.52, -11.54, -3.9], ["N", 7.72, -5.82, -3.86], ["N", 7.73, -5.76, 0.14], ["N", 9.76, -11.6, 3.88], ["N", 3.88, -5.77, -7.45], ["N", 17.23, -9.49, 1.86], ["N", 15.43, -3.75, 5.95], ["N", 5.8, -11.54, 3.84], ["N", 9.63, 1.96, -1.78], ["N", 13.49, -0.07, 0.05], ["N", 13.38, -2.02, -5.81], ["N", 11.74, -2.03, -3.63], ["N", 11.6, -7.71, -5.81], ["N", 5.92, -9.6, -5.94], ["N", 17.5, -3.72, 3.85], ["N", 15.49, -3.94, -5.84], ["N", 5.87, -9.63, -1.87], ["N", 12.0, 1.89, -3.79], ["N", 9.51, -0.05, -3.95], ["N", 7.79, -5.8, -7.84], ["N", 19.44, -9.62, -0.17], ["Rh", 17.43, -3.86, -9.64], ["Rh", 17.42, -5.82, -7.78], ["Rh", 17.41, -7.69, -5.82], ["Rh", 15.52, -11.51, -3.89], ["Rh", 17.36, -9.56, -3.87], ["Rh", 19.38, -7.66, -3.89], ["Rh", 15.46, -13.5, -1.86], ["Rh", 17.32, -11.57, -1.96], ["Rh", 19.36, -9.57, -2.11], ["Rh", 11.56, -5.79, -9.69], ["Rh", 13.49, -3.85, -9.67], ["Rh", 15.44, -1.97, -9.76], ["Rh", 9.65, -9.66, -7.79], ["Rh", 11.59, -7.72, -7.84], ["Rh", 13.51, -5.79, -7.81], ["Rh", 15.5, -3.87, -7.85], ["Rh", 9.69, -11.56, -5.83], ["Rh", 11.58, -9.7, -5.85], ["Rh", 13.61, -7.7, -5.82], ["Rh", 15.48, -5.9, -5.82], ["Rh", 17.47, -3.88, -5.76], ["Rh", 9.71, -13.46, -3.9], ["Rh", 11.52, -11.56, -3.89], ["Rh", 13.56, -9.55, -3.86], ["Rh", 15.47, -7.69, -3.87], ["Rh", 17.41, -5.86, -3.87], ["Rh", 9.73, -15.38, -2.01], ["Rh", 11.6, -13.48, -1.95], ["Rh", 13.52, -11.55, -1.89], ["Rh", 15.5, -9.61, -1.97], ["Rh", 17.39, -7.65, -2.0], ["Rh", 15.42, -11.58, -0.06], ["Rh", 17.32, -9.62, -0.14], ["Rh", 19.39, -7.59, -0.1], ["Rh", 5.85, -7.71, -9.78], ["Rh", 7.75, -5.76, -9.84], ["Rh", 9.67, -3.82, -9.76], ["Rh", 5.81, -9.63, -7.89], ["Rh", 7.78, -7.8, -7.81], ["Rh", 9.76, -5.76, -7.83], ["Rh", 11.54, -3.88, -7.83], ["Rh", 13.47, -1.98, -7.82], ["Rh", 15.45, 0.04, -7.87], ["Rh", 5.82, -11.65, -5.83], ["Rh", 7.87, -9.66, -5.82], ["Rh", 9.62, -7.76, -5.82], ["Rh", 11.56, -5.72, -5.83], ["Rh", 13.46, -3.98, -5.83], ["Rh", 15.64, -1.89, -5.81], ["Rh", 7.81, -11.6, -3.9], ["Rh", 9.67, -9.67, -3.85], ["Rh", 11.6, -7.7, -3.78], ["Rh", 13.56, -5.78, -3.8], ["Rh", 15.55, -3.9, -3.77], ["Rh", 7.81, -13.43, -2.01], ["Rh", 9.69, -11.55, -1.96], ["Rh", 11.55, -9.65, -1.94], ["Rh", 13.54, -7.68, -2.02], ["Rh", 15.53, -5.75, -1.96], ["Rh", 17.38, -3.87, -1.88], ["Rh", 7.87, -15.38, -0.18], ["Rh", 9.69, -13.42, -0.12], ["Rh", 11.58, -11.55, -0.05], ["Rh", 13.5, -9.7, -0.05], ["Rh", 15.53, -7.66, -0.09], ["Rh", 17.42, -5.79, -0.02], ["Rh", 13.48, -11.58, 1.84], ["Rh", 15.3, -9.63, 1.89], ["Rh", 17.39, -7.57, 1.9], ["Rh", 3.9, -7.73, -7.85], ["Rh", 5.81, -5.77, -7.89], ["Rh", 7.76, -3.77, -7.86], ["Rh", 5.84, -7.63, -5.78], ["Rh", 7.8, -5.77, -5.83], ["Rh", 9.67, -3.86, -5.88], ["Rh", 11.43, -1.95, -5.92], ["Rh", 13.49, 0.04, -5.77], ["Rh", 5.81, -9.69, -3.87], ["Rh", 7.8, -7.8, -3.84], ["Rh", 9.74, -5.75, -3.82], ["Rh", 11.62, -3.95, -3.85], ["Rh", 13.71, -1.96, -3.78], ["Rh", 15.59, -0.03, -3.54], ["Rh", 5.83, -11.64, -1.97], ["Rh", 7.86, -9.64, -1.92], ["Rh", 9.73, -7.75, -1.93], ["Rh", 11.58, -5.74, -1.93], ["Rh", 13.6, -3.89, -1.9], ["Rh", 15.57, -2.0, -1.84], ["Rh", 7.8, -11.57, -0.02], ["Rh", 9.69, -9.63, 0.01], ["Rh", 11.51, -7.69, 0.0], ["Rh", 13.51, -5.67, -0.01], ["Rh", 15.51, -3.83, 0.02], ["Rh", 7.8, -13.45, 1.84], ["Rh", 9.68, -11.56, 1.83], ["Rh", 11.56, -9.64, 1.91], ["Rh", 13.43, -7.69, 1.98], ["Rh", 15.45, -5.75, 1.76], ["Rh", 17.44, -3.83, 1.87], ["Rh", 13.42, -9.62, 3.76], ["Rh", 15.36, -7.78, 3.87], ["Rh", 17.36, -5.81, 3.95], ["Rh", 4.0, -5.79, -5.52], ["Rh", 5.83, -3.94, -5.77], ["Rh", 7.83, -1.98, -5.86], ["Rh", 3.92, -7.71, -3.71], ["Rh", 5.76, -5.77, -3.7], ["Rh", 7.74, -3.79, -3.79], ["Rh", 9.61, -2.04, -3.85], ["Rh", 11.58, -0.04, -3.84], ["Rh", 13.88, 1.92, -3.8], ["Rh", 5.79, -7.65, -1.83], ["Rh", 7.78, -5.79, -1.85], ["Rh", 9.68, -3.83, -1.85], ["Rh", 11.6, -1.98, -1.72], ["Rh", 13.61, -0.03, -1.91], ["Rh", 5.83, -9.62, 0.11], ["Rh", 7.8, -7.76, 0.06], ["Rh", 9.76, -5.76, 0.05], ["Rh", 11.58, -3.87, 0.05], ["Rh", 13.58, -2.05, 0.05], ["Rh", 15.59, 0.01, 0.06], ["Rh", 5.86, -11.55, 1.83], ["Rh", 7.78, -9.56, 1.9], ["Rh", 9.7, -7.71, 1.97], ["Rh", 11.54, -5.72, 1.96], ["Rh", 13.48, -3.81, 1.93], ["Rh", 15.48, -1.89, 1.95], ["Rh", 7.8, -11.49, 3.93], ["Rh", 9.67, -9.53, 3.87], ["Rh", 11.52, -7.66, 3.83], ["Rh", 13.37, -5.74, 3.84], ["Rh", 15.38, -3.74, 3.8], ["Rh", 13.33, -7.64, 5.78], ["Rh", 15.4, -5.8, 5.88], ["Rh", 17.51, -3.77, 5.89], ["Rh", 2.09, -3.88, -5.84], ["Rh", 3.94, -3.85, -3.71], ["Rh", 5.82, -1.92, -3.74], ["Rh", 7.58, 0.01, -3.85], ["Rh", 3.92, -5.78, -1.8], ["Rh", 5.77, -3.79, -1.84], ["Rh", 7.69, -1.96, -1.85], ["Rh", 9.6, -0.09, -1.82], ["Rh", 11.64, 1.92, -1.84], ["Rh", 13.67, 3.89, -2.0], ["Rh", 3.85, -7.68, 0.1], ["Rh", 5.72, -5.75, 0.1], ["Rh", 7.73, -3.75, 0.07], ["Rh", 9.64, -1.95, 0.07], ["Rh", 11.5, -0.03, 0.1], ["Rh", 13.66, 1.93, 0.05], ["Rh", 5.83, -7.67, 1.97], ["Rh", 7.75, -5.75, 2.09], ["Rh", 9.68, -3.81, 2.0], ["Rh", 11.56, -1.95, 1.99], ["Rh", 13.54, 0.0, 2.04], ["Rh", 5.95, -9.5, 3.9], ["Rh", 7.78, -7.66, 3.9], ["Rh", 9.67, -5.75, 3.88], ["Rh", 11.59, -3.81, 3.88], ["Rh", 13.5, -1.87, 3.84], ["Rh", 15.5, 0.02, 3.86], ["Rh", 5.93, -11.5, 5.93], ["Rh", 7.8, -9.53, 5.89], ["Rh", 9.68, -7.66, 5.82], ["Rh", 11.54, -5.74, 5.76], ["Rh", 13.42, -3.79, 5.8], ["Rh", 15.48, -1.79, 5.82], ["Rh", 11.49, -7.7, 7.81], ["Rh", 13.45, -5.7, 7.78], ["Rh", 15.45, -3.82, 7.87], ["Rh", 2.08, -3.81, -1.86], ["Rh", 3.91, -1.88, -1.9], ["Rh", 5.8, 0.01, -1.89], ["Rh", 3.9, -3.83, 0.06], ["Rh", 5.78, -1.92, 0.03], ["Rh", 7.69, -0.05, 0.06], ["Rh", 9.63, 1.9, 0.18], ["Rh", 11.47, 3.86, 0.03], ["Rh", 3.88, -5.76, 1.97], ["Rh", 5.79, -3.82, 1.99], ["Rh", 7.73, -1.94, 1.97], ["Rh", 9.66, -0.04, 1.98], ["Rh", 11.57, 1.91, 2.0], ["Rh", 3.9, -7.55, 3.88], ["Rh", 5.83, -5.76, 3.9], ["Rh", 7.73, -3.83, 3.87], ["Rh", 9.69, -1.93, 3.86], ["Rh", 11.59, 0.0, 3.86], ["Rh", 5.87, -7.63, 5.85], ["Rh", 7.74, -5.78, 5.78], ["Rh", 9.67, -3.83, 5.7], ["Rh", 11.63, -1.86, 5.77], ["Rh", 5.91, -9.56, 7.72], ["Rh", 7.78, -7.67, 7.76], ["Rh", 9.67, -5.85, 7.75], ["Rh", 2.06, -1.92, 0.0], ["Rh", 3.9, 0.01, -0.02], ["Rh", 5.81, 1.92, 0.0], ["Rh", 2.02, -3.87, 1.99], ["Rh", 3.9, -1.92, 1.91], ["Rh", 5.82, -0.04, 1.89], ["Rh", 3.91, -3.89, 3.86], ["Rh", 3.91, -5.76, 5.81], ["Rh", 3.95, -7.63, 7.73], ["Rh", 3.96, -9.54, 9.59]]}, "run_times": ["relaxations with the learned potential PET-MAD, and not DFT, 5 runs (59 to 233 atoms): 23 to 96 s each on 4 vCPUs (AMD EPYC).", "PBEsol relaxation, in VASP, 5 runs (208 to 233 atoms): 2,397 to 17,226 s each on 32 vCPUs (AMD EPYC).", "r²SCAN single point with optical matrix elements, in VASP, 6 runs (208 to 233 atoms): 2,450 to 7,445 s each on 32 vCPUs (AMD EPYC, Intel Xeon).", "PBEsol single point with optical matrix elements, in VASP, 6 runs (208 to 233 atoms): 1,592 to 5,968 s each on 32 vCPUs (AMD EPYC, Intel Xeon).", "LDA single point with optical matrix elements, in VASP, 6 runs (208 to 233 atoms): 1,404 to 7,879 s each on 32 vCPUs (AMD EPYC, Intel Xeon)."]}